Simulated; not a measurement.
{"formula": "FePO4", "space_group": "Cmcm", "property": "electronic permittivity and Born charges", "method": {"name": "HSE06 perturbation theory, with the ions held, on the structure from r²SCAN+U (U = 2.5 eV on Fe), in its magnetic order", "program": "dft", "known_error": "In our tests of HSE06 on 15 magnetic insulators, beside four in which it gave no value or didn't finish, the electronic permittivity was typically 6% from the measured one, and no crystal's mean error was much over 10%, except in two compounds of Eu, whose values were 20 and 51% too high."}, "notes": ["The indices and the reflectance, at normal incidence, hold well below the gap and above the vibrations, and the polarisability is by Clausius and Mossotti's relation. A single permittivity is a mean over directions, and the single index and the reflectance follow from the mean electronic permittivity. The principal indices are listed lowest first, and the birefringence is their spread.", "Tensors have x along a and y in the plane of a and b, and a Born tensor is that of the atom at its site's listed position, with a row for each direction of the field. An element's sites are numbered in the structure's order.", "The structure's stability wasn't tested in HSE06.", "The remaining notes are on the crystal's structure and ground state.", "In our tests on oxides, the gap in r²SCAN with a U missed measured ones by 0.5 eV on average, and was about as often too wide as too narrow.", "r²SCAN+U can choose the wrong magnetic order, or give one to a crystal that really has none."], "caution": "The crystal's structure or ground state is in some doubt; see the notes after the results.", "structure": {"cell": {"a": 5.233, "b": 7.805, "c": 6.363}, "sites": [["Fe", "4a", 0, 0, 0], ["P", "4c", 0, 0.3491, 0.25], ["O", "8f", 0, 0.2423, 0.0511], ["O", "8g", 0.2432, 0.4659, 0.25]], "relaxed_in": "r²SCAN+U (U = 2.5 eV on Fe)", "starting_structure": "a calculated one from the Materials Project"}, "values": {"electronic_permittivity": 3.72, "refractive_index": 1.93, "principal_refractive_indices": [1.854, 1.922, 2.01], "birefringence": 0.156, "reflectance_below_the_gap": 0.101, "electronic_polarisability_Å3_per_formula_unit": 7.38, "electronic_permittivity_tensor": [[3.44, 0, 0], [0, 4.04, 0], [0, 0, 3.69]], "born_charges_e": [{"site": "Fe", "mean": 3.85, "tensor": [[3.26, 0, 0], [0, 4.28, -0.65], [0, 0.74, 4.02]]}, {"site": "P", "mean": 4.36, "tensor": [[4.7, 0, 0], [0, 4.74, 0], [0, 0, 3.63]]}, {"site": "O1", "mean": -1.96, "tensor": [[-1.16, 0, 0], [0, -2.83, -0.86], [0, -1.03, -1.88]]}, {"site": "O2", "mean": -2.15, "tensor": [[-2.82, -0.91, 0], [-1.04, -1.68, 0], [0, 0, -1.95]]}]}, "measured": ["Measured on FePO4 (phase not stated): refractive index 1.75 (at 589 nm, middle principal value).", "Measured on FePO4 (heterosite, Pnma): refractive index 1.89 (at 589 nm, middle principal value, natural mineral, may contain Mn)."], "ground_state": {"method": "r²SCAN+U", "program": "dft", "energy_above_hull_meV_per_atom": 0, "magnetic_order": "antiferromagnetic"}, "notes_on_the_results": {"notes": ["The remaining notes are on the crystal's structure and ground state.", "In rougher runs, whose k-points may differ, another magnetic order has nearly the lowest one's energy, and a gap in r²SCAN+U that is about 0.3 eV narrower."]}, "run_times": {"this_property": ["HSE06 single point (12 atoms, 45 k-points, spin-polarised): 1.8 min on 16 vCPUs (Intel Xeon).", "HSE06 DFPT permittivity and Born charges with their ground state (12 atoms, 45 k-points, spin-polarised): 8.1 min on 16 vCPUs (AMD EPYC).", "Together these used 2.6 vCPU-hours."]}}